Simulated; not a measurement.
{"formula": "Pd8Zn2Al", "space_group": "C2/m", "property": "optical response and colour of a metal", "method": {"name": "r²SCAN", "program": "dft", "known_error": "In our tests on 21 metals, its reflectance near 633 nm missed the measured one by 4 percentage points in the median, but by 19 to 28 in copper, TiN and AuAl₂, and in an earlier test by 38 in VN."}, "notes": ["The spectrum is that of independent particles, without local fields or spin–orbit coupling. The free electrons' damping isn't calculated, but taken as 0.1 eV. The transitions between bands are smeared by 0.1 eV, and their lifetimes, which would smooth peaks and dips, are left out.", "A reflectance is a flat surface's at normal incidence, and the colour is that of its mirror reflection in daylight. They and ε are means over polarisations. The film is free-standing and has that mean ε, and the sunlight is AM1.5G. The sphere is far smaller than the wavelength, and a value for a range is a mean over photon energy.", "The lowest plasmon is taken as the first energy at which ε₁ rises through zero with an ε₂ under 2, or under 5 if that zero is sharp."], "structure": {"cell": {"a": 13.637, "b": 4.034, "c": 6.028, "beta": 106.03}, "sites": [["Pd", "4i", 0.0979, 0, 0.457], ["Pd", "4i", 0.1763, 0, 0.9231], ["Pd", "4i", 0.3525, 0, 0.7973], ["Pd", "4i", 0.459, 0, 0.2636], ["Zn", "4i", 0.279, 0, 0.3505], ["Al", "2a", 0, 0, 0]], "relaxed_in": "r²SCAN", "starting_structure": "a calculated one from the Alexandria database"}, "values": {"unscreened_plasma_energy_of_free_electrons_eV": 4.46, "least_unscreened_plasma_energy_over_polarisations_eV": 3.58, "polarisation_of_plasmon_and_onset": "in the direction in which the crystal conducts best", "lowest_plasmon_eV": null, "interband_onset_eV": null, "reflectance_percent": {"450 nm": 55, "550 nm": 60, "633 nm": 63, "650 nm": 64}, "permittivity_at_633_nm": {"ε1": -8.4, "ε2": 21}, "interband_ε2": {"0.5 eV": 62, "0.75 eV": 47, "1 eV": 43, "1.25 eV": 34, "1.5 eV": 27, "2 eV": 20, "3 eV": 11, "5 eV": 5.4}, "plasmonic_quality_−ε1/ε2_at_633_nm": 0.41, "colour_CIELAB": {"L*": 82, "a*": 1, "b*": 4, "C*": 4}, "sunlight_absorbed_by_an_opaque_piece_percent": 36, "daylight_through_a_10_nm_film_percent": 24, "width_of_hyperbolic_range_eV": 0.0, "absorption_of_a_small_sphere_in_water_um2_per_um3": {"400 to 700 nm": 18, "700 to 1350 nm": 4.4}, "mean_interband_ε2_from_800_to_2500_nm": 41}, "ground_state": {"method": "r²SCAN", "program": "dft", "energy_above_hull_meV_per_atom": 33, "magnetic_order": "none"}, "notes_on_the_results": {"notes": ["The free electrons' plasma energy is 4.46 eV (5.1 at 37° from c, 4.6 at 21° from a and 3.6 along b). The plasmon is given for light polarised in the direction in which the crystal conducts best. That polarisation's ε₁ first rises through zero at 6.84 eV, but with an ε₂ of 3.2 that is too damped to count as a plasmon. With such a loss a zero counts only if its width is under a fifth of its energy, and this one's width is 3.90 eV. That polarisation has no plasmon up to 24 eV.", "For light polarised in the direction in which the crystal conducts best, the ε₂ of the transitions between bands is already over 1 at 0.3 eV, the lowest energy that is looked at, so no onset is given.", "At 633 nm, depending on the polarisation, the reflectance runs from 61 to 65%, a contrast of 3 points by the unrounded values.", "The absorption of a small sphere of it in water has no strong, clear peak between 0.5 and 5 eV, but rises to 82 μm² per μm³ by 5 eV. The sphere's plasmon needs ε₁ near −3.5 and a small ε₂.", "From 6.68 eV to 6.99 eV, ε₁ is negative for one polarisation and positive for another. But to count as hyperbolic it has to be larger in size than ε₂ in both, and no such range is 0.05 eV wide. Within that stretch it comes nearest at 6.83 eV, where ε is −0.14 + 3.4i along b and 0.13 + 3.5i at 21° from c."]}, "run_times": {"this_property": ["r²SCAN single point with independent-particle optics (11 atoms, 432 k-points, 177 bands, k·p interpolation between the k-points): 95 s on 16 vCPUs (AMD EPYC)."]}}